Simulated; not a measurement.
{"formula": "Ca5Se4S", "space_group": "Immm", "property": "dielectric response", "method": {"name": "r²SCAN perturbation theory for the field, and r²SCAN+rVV10 finite displacements for the vibrations, at 0 K", "program": "dft", "known_error": "In our tests against measurements, in r²SCAN, electronic permittivities of main-group and closed-shell compounds were typically 4% too high (65 crystals), and static ones under 20 were 4% off (85, mostly measured at room temperature)."}, "notes": ["The indices and the reflectance, at normal incidence, hold well below the gap and above the vibrations, and the polarisability is by Clausius and Mossotti's relation. A single permittivity is a mean over directions, and the single index and the reflectance follow from the mean electronic permittivity. The principal indices are listed lowest first, and the birefringence is their spread.", "Tensors have x along a and y in the plane of a and b, and a Born tensor is that of the atom at its site's listed position, with a row for each direction of the field. An element's sites are numbered in the structure's order.", "The listed frequencies are harmonic, at Γ and transverse, with each degenerate set given once. Stability away from Γ wasn't calculated.", "The remaining notes are on the crystal's structure and ground state.", "The gap in r²SCAN+rVV10 is typically 20 to 30% too narrow, by our tests."], "values": {"static_permittivity": 10.8, "electronic_permittivity": 5.01, "ionic_permittivity": 5.83, "refractive_index": 2.24, "principal_refractive_indices": [2.239, 2.239, 2.24], "birefringence": 0.001, "reflectance_below_the_gap": 0.146, "electronic_polarisability_Å3_per_formula_unit": 34.4, "static_permittivity_tensor": [[10.8, 0, 0], [0, 11.0, 0], [0, 0, 10.7]], "electronic_permittivity_tensor": [[5.02, 0, 0], [0, 5.01, 0], [0, 0, 5.01]], "born_charges_e": [{"site": "Ca1", "mean": 2.34, "tensor": [[2.37, 0, 0], [0, 2.23, 0], [0, 0, 2.41]]}, {"site": "Ca2", "mean": 2.31, "tensor": [[2.3, 0, 0], [0, 2.34, 0], [0, 0, 2.29]]}, {"site": "Ca3", "mean": 2.34, "tensor": [[2.33, 0, 0], [0, 2.36, 0], [0, 0, 2.33]]}, {"site": "Se1", "mean": -2.29, "tensor": [[-2.29, 0, 0], [0, -2.27, 0], [0, 0, -2.32]]}, {"site": "Se2", "mean": -2.3, "tensor": [[-2.3, 0, 0], [0, -2.33, 0], [0, 0, -2.27]]}, {"site": "S", "mean": -2.45, "tensor": [[-2.45, 0, 0], [0, -2.41, 0], [0, 0, -2.47]]}], "infrared_active_frequencies_cm-1": [88, 105, 125, 126, 142, 159, 175, 197, 197, 198, 198, 209, 214, 219, 272], "permittivity_that_each_adds": [0.01, 0.0, 0.01, 0.07, 0.27, 0.29, 0.55, 0.51, 1.55, 0.04, 1.46, 0.14, 0.79, 0.06, 0.09], "other_optical_frequencies_cm-1": [83, 99, 110, 120, 124, 139, 161, 184, 203, 206, 211, 245], "highest_polar_longitudinal_frequency_cm-1": 302}, "structure": {"cell": {"a": 4.141, "b": 5.866, "c": 20.731}, "sites": [["Ca", "2a", 0, 0, 0], ["Ca", "4i", 0, 0, 0.2008], ["Ca", "4i", 0, 0, 0.4041], ["Se", "4j", 0.5, 0, 0.0995], ["Se", "4j", 0.5, 0, 0.3017], ["S", "2d", 0.5, 0, 0.5]], "relaxed_in": "r²SCAN+rVV10", "starting_structure": "a calculated one from the Alexandria database"}, "ground_state": {"method": "r²SCAN+rVV10", "program": "dft", "energy_above_hull_meV_per_atom": 6, "magnetic_order": "none"}, "notes_on_the_results": {"notes": ["Of the 5.83 that the ions add to the mean permittivity, 1.55 comes from the vibration at 197 cm⁻¹ (kinetic energy 44% Ca, 41% S and 15% Se), 1.46 from that at 198 cm⁻¹ (70% Ca and 21% Se) and 0.79 from that at 214 cm⁻¹ (67% S and 32% Ca). The lowest vibration that adds 0.1 or more is at 142 cm⁻¹ (64% Ca and 31% Se), and adds 0.27. The polar vibrations' mean frequency, weighted by what each adds and taken over inverse squares, is 191 cm⁻¹.", "The lowest optical vibration's kinetic energy is 71% Se and 29% Ca, and the highest one's 56% Ca and 38% S.", "The structure's symmetry forbids piezoelectricity."]}, "run_times": {"this_property": ["r²SCAN+rVV10 finite-difference Γ-point phonons with their ground state (10 atoms, 64 k-points): 62 s on 16 vCPUs (AMD EPYC).", "r²SCAN DFPT permittivity and Born charges with their ground state (10 atoms, 64 k-points, further k-points of its own for the field's response): 25 s on 16 vCPUs (AMD EPYC).", "Together these used 23 vCPU-minutes."]}}